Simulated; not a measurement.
{"material": "amorphous SiO₂/largely crystalline HfO₂ with an oxide layer of 75% Ce and 25% V", "family": "dipole layers between amorphous silica and largely crystalline hafnia", "design": {"dopant": "V", "codopant": "Ce", "share": 75}, "added_cations_1e14_per_cm2": {"Ce": 5.44, "V": 1.81}, "method": "Learned potentials made this structure. NEP89 quenched the two films, and PET-MAD relaxed them, and then, with every mass set to 25 u, melted the middle of the stack at 5000 K, held it at 3200 K for 4.5 ps, cooled it to 1400 K in 9 ps and then to 100 K, and relaxed it. r²SCAN at 500 eV (PAW, Γ point, dipole correction) then relaxed it for up to 12 steps, towards 0.12 eV/Å. Atoms tagged 0 stayed where the potentials put them, and those tagged 2 moved as one body. The undoped stacks' and crystalline oxides' values were calculated beforehand in the DFT code, with the same PAW files. A threshold shift is the vacuum step of a blank, which is the same stack with a layer of HfO₂, less this stack's.", "check_against_measurements": "This method missed its check: for six elements, differences between mean shifts were 0.32 V off, where 0.25 was allowed and predicting no change gives 0.44. That supports a large change's direction, and not its size. The other quantities are unchecked. No measured shift was compared for Ce. No measured shift was compared for V.", "limits": "There is no silicon channel, gate metal or fixed charge, and the layer was put at the interface by hand. The potentials have no explicit long-range electrostatics. PET-MAD's energies favour large dipoles more than r²SCAN's do, so it probably exaggerates differences between layers. The slab's free faces can set its gap. The melt's height is fixed by an assumed volume for each oxide, which the added thickness mostly repeats.", "note": "This is one small glass. Its step scatters from glass to glass by 0.6 to 1.2 V, depending on the layer, so only the mean of many is a prediction. A state's shares are as the DFT code divides it among the atoms, and another division would give other shares.", "zero_of_the_shifts": "The blank only adds HfO₂ to HfO₂, which should shift nothing, yet its vacuum step lies 0.26 ± 0.05 V from that of the stack with no layer, for an unknown cause. So the zero of these shifts is unsure by about that much, and those from the blank were mostly more negative than the measured ones.", "threshold_shift_of_all_cells_V": {"mean": -0.461, "standard_error": 0.061, "cells": 122, "mean_from_the_stack_with_no_layer": -0.198}, "r2SCAN": {"vacuum_step_hafnia_less_silica_eV": -0.897, "slab_gap_eV": 1.215, "highest_filled_state_shares": {"O": 0.95, "Si": 0.0, "Hf": 0.04, "Ce": 0.0, "V": 0.0}, "lowest_empty_state_shares": {"O": 0.04, "Si": 0.0, "Hf": 0.0, "Ce": 0.95, "V": 0.0}, "threshold_shift_V": -0.071, "largest_force_left_eV_per_angstrom": 0.314, "dopants": {"Ce": {"effective_coordination_number": 5.33, "oxygen_bond_angstrom": 2.253, "share_of_its_oxygens_on_Si": 0.25, "share_of_its_oxygens_on_Hf": 0.57}, "V": {"effective_coordination_number": 3.91, "oxygen_bond_angstrom": 1.714, "share_of_its_oxygens_on_Si": 0.0, "share_of_its_oxygens_on_Hf": 0.62}}, "Si_O_Si_bridges": 44, "oxygens_on_one_Si": 8, "O_O_bonds": 0}, "structure_from_the_learned_potentials": {"cell_angstrom": [10.5, 10.5, 30.0], "elements": "O O O Si O O Si O O Si Si Si O O Si Si O Si O Si O Si Si Si O O Si O Si O O O Si Si O O Si O O Si O O Si O O O O O O O O O O Si O Si Si O O Si O O O O O O O O Si O O O O Hf Hf O O O O O O O O Hf Hf O O Hf O O O Hf O O O O Hf Hf O O O O Hf O Hf O O O Hf O Hf Hf O O O O O Hf Hf Hf O O O Hf Hf O O Hf O Hf O O O Hf O Hf O O O O Hf O Hf O O O O O O O O Ce Ce Ce O V O Ce O O V O O O O O Ce O Ce", "tags": "0110111100111100010000100000110111010111101111010000110011100111100010102121122122212112121111111122221112222122121112211221221112222211211222111111111111111111111111111", "positions_angstrom": [[9.99, 1.163, 5.571], [4.55, 1.073, 13.137], [5.567, 8.857, 13.481], [6.334, 0.602, 7.36], [10.275, 8.132, 9.501], [9.364, 4.883, 11.875], [7.806, 1.244, 12.975], [0.414, 9.434, 11.541], [8.33, 4.993, 8.063], [7.31, 4.896, 9.327], [10.449, 1.71, 9.437], [4.279, 8.805, 9.99], [8.263, 9.305, 10.609], [9.0, 1.132, 9.799], [10.016, 8.405, 7.951], [2.273, 7.023, 7.181], [2.165, 5.665, 6.283], [8.291, 6.129, 11.764], [5.89, 4.426, 8.647], [10.462, 2.546, 6.36], [2.137, 4.033, 8.352], [7.879, 7.685, 6.137], [4.155, 3.759, 11.469], [8.198, 4.75, 6.446], [9.816, 9.944, 7.45], [5.176, 10.099, 6.808], [4.969, 8.501, 7.03], [7.59, 0.715, 6.342], [5.828, 5.265, 13.222], [7.441, 6.129, 10.362], [8.616, 7.689, 7.575], [5.632, 4.256, 11.969], [9.112, 3.393, 11.222], [9.667, 8.597, 10.921], [2.608, 6.528, 8.706], [5.369, 1.207, 18.852], [9.007, 10.452, 6.125], [3.194, 3.798, 12.795], [3.775, 4.764, 10.283], [7.722, 0.239, 10.16], [2.548, 0.431, 11.726], [3.49, 7.952, 6.586], [4.505, 7.89, 12.744], [9.191, 7.424, 11.893], [7.089, 0.86, 11.534], [4.267, 2.277, 10.831], [8.546, 9.016, 5.374], [7.879, 3.611, 10.197], [6.987, 0.029, 8.725], [0.841, 7.789, 7.23], [8.214, 6.169, 5.603], [1.482, 3.083, 5.999], [4.673, 7.745, 11.143], [4.114, 0.859, 11.598], [6.249, 7.796, 6.292], [5.566, 3.624, 7.248], [2.387, 5.159, 9.556], [7.301, 5.946, 13.031], [1.08, 0.591, 9.6], [2.477, 4.132, 6.767], [10.492, 2.224, 7.942], [6.846, 1.992, 14.049], [4.803, 10.248, 10.586], [2.651, 9.024, 9.904], [3.023, 8.387, 13.134], [5.664, 2.043, 7.56], [4.088, 3.887, 6.62], [4.992, 8.235, 8.619], [1.673, 10.064, 10.703], [6.736, 4.058, 6.2], [0.009, 2.936, 10.52], [9.41, 3.754, 6.016], [3.641, 0.348, 22.613], [8.684, 0.372, 20.468], [2.228, 5.605, 23.098], [2.234, 1.908, 20.886], [5.119, 8.737, 20.213], [8.849, 2.106, 24.577], [8.851, 9.102, 24.578], [7.563, 2.064, 21.035], [1.113, 0.355, 22.812], [6.364, 3.856, 22.813], [0.791, 9.106, 24.624], [3.92, 6.581, 16.588], [10.145, 0.354, 24.204], [0.702, 5.603, 17.562], [2.558, 2.188, 15.775], [2.229, 9.105, 23.098], [7.741, 5.562, 20.934], [8.85, 5.606, 24.58], [3.408, 8.73, 16.043], [2.028, 3.887, 20.334], [10.32, 10.101, 19.773], [9.263, 2.272, 15.923], [8.918, 7.046, 18.663], [0.124, 4.171, 14.644], [3.544, 7.325, 20.463], [8.61, 3.72, 20.414], [8.892, 7.349, 22.62], [3.599, 9.103, 24.57], [8.893, 0.35, 22.621], [0.79, 2.106, 24.625], [5.22, 4.962, 18.9], [6.472, 6.765, 18.424], [1.782, 8.068, 14.602], [6.365, 0.357, 22.812], [3.639, 3.852, 22.614], [1.111, 3.855, 22.809], [4.892, 7.355, 24.199], [9.974, 2.162, 20.268], [7.481, 9.106, 23.105], [2.227, 2.106, 23.097], [1.138, 9.875, 15.259], [6.038, 2.105, 24.626], [2.589, 9.095, 20.928], [1.382, 3.094, 18.599], [2.748, 0.19, 18.543], [4.892, 0.354, 24.198], [10.145, 3.854, 24.203], [2.509, 0.254, 16.503], [10.476, 4.965, 20.224], [1.114, 7.354, 22.811], [6.366, 7.356, 22.814], [0.985, 1.091, 19.294], [4.892, 3.855, 24.198], [6.039, 5.605, 24.626], [4.63, 4.801, 17.008], [5.417, 9.275, 15.401], [5.863, 4.402, 14.574], [7.479, 2.106, 23.104], [3.597, 2.103, 24.568], [3.599, 5.606, 24.569], [0.792, 5.604, 24.624], [10.144, 7.354, 24.203], [4.524, 0.533, 15.919], [6.919, 7.311, 20.282], [3.641, 7.351, 22.613], [6.766, 3.611, 19.132], [6.473, 2.475, 16.655], [8.89, 3.853, 22.621], [7.48, 5.606, 23.106], [6.039, 9.107, 24.625], [7.732, 7.399, 16.867], [5.224, 6.166, 20.596], [8.624, 0.11, 13.771], [3.804, 3.866, 19.603], [8.047, 0.975, 18.508], [7.164, 9.429, 16.33], [7.657, 9.149, 20.902], [2.348, 5.763, 21.008], [8.143, 5.699, 15.965], [4.103, 0.101, 20.353], [0.749, 3.326, 16.549], [1.273, 5.101, 12.996], [4.668, 6.371, 13.307], [9.974, 5.622, 18.672], [8.811, 2.495, 12.535], [4.679, 2.417, 14.789], [9.074, 4.218, 18.291], [0.629, 0.97, 17.265], [6.696, 2.026, 18.262], [0.616, 6.938, 13.484], [9.471, 8.373, 16.252], [3.555, 6.755, 18.527], [2.45, 6.286, 15.287], [5.698, 7.358, 15.993], [9.336, 10.36, 15.876], [1.378, 5.36, 10.794], [8.11, 3.811, 15.133]]}, "structure_after_r2SCAN": {"cell_angstrom": [10.5, 10.5, 30.0], "elements": "O O O Si O O Si O O Si Si Si O O Si Si O Si O Si O Si Si Si O O Si O Si O O O Si Si O O Si O O Si O O Si O O O O O O O O O O Si O Si Si O O Si O O O O O O O O Si O O O O Hf Hf O O O O O O O O Hf Hf O O Hf O O O Hf O O O O Hf Hf O O O O Hf O Hf O O O Hf O Hf Hf O O O O O Hf Hf Hf O O O Hf Hf O O Hf O Hf O O O Hf O Hf O O O O Hf O Hf O O O O O O O O Ce Ce Ce O V O Ce O O V O O O O O Ce O Ce", "tags": "0110111100111100010000100000110111010111101111010000110011100111100010102121122122212112121111111122221112222122121112211221221112222211211222111111111111111111111111111", "positions_angstrom": [[9.99, 1.163, 5.571], [4.711, 1.068, 13.094], [5.315, 8.702, 13.414], [6.334, 0.602, 7.36], [10.333, 8.127, 9.485], [9.308, 4.835, 11.923], [7.959, 1.044, 12.869], [0.453, 9.484, 11.502], [8.33, 4.993, 8.063], [7.31, 4.896, 9.327], [10.496, 1.71, 9.436], [4.275, 8.718, 10.014], [8.3, 9.232, 10.556], [9.078, 1.056, 9.797], [10.016, 8.405, 7.951], [2.273, 7.023, 7.181], [2.165, 5.665, 6.283], [8.35, 6.163, 11.734], [5.89, 4.426, 8.647], [10.462, 2.546, 6.36], [2.137, 4.033, 8.352], [7.879, 7.685, 6.137], [4.252, 3.687, 11.378], [8.198, 4.75, 6.446], [9.816, 9.944, 7.45], [5.176, 10.099, 6.808], [4.969, 8.501, 7.03], [7.59, 0.715, 6.342], [5.966, 5.187, 13.121], [7.523, 6.144, 10.32], [8.616, 7.689, 7.575], [5.72, 4.286, 11.797], [9.104, 3.383, 11.194], [9.738, 8.602, 10.898], [2.608, 6.528, 8.706], [5.71, 0.819, 18.637], [9.007, 10.452, 6.125], [3.307, 3.702, 12.707], [3.763, 4.699, 10.242], [7.779, 0.173, 10.111], [2.654, 0.383, 11.755], [3.49, 7.952, 6.586], [4.294, 7.63, 12.743], [9.323, 7.403, 11.86], [7.139, 0.781, 11.48], [4.391, 2.191, 10.767], [8.546, 9.016, 5.374], [7.888, 3.582, 10.16], [6.987, 0.029, 8.725], [0.841, 7.789, 7.23], [8.214, 6.169, 5.603], [1.482, 3.083, 5.999], [4.525, 7.571, 11.136], [4.224, 0.794, 11.584], [6.249, 7.796, 6.292], [5.566, 3.624, 7.248], [2.388, 5.151, 9.537], [7.274, 6.128, 12.927], [1.194, 0.67, 9.62], [2.477, 4.132, 6.767], [10.492, 2.224, 7.942], [7.068, 1.61, 14.085], [4.879, 10.112, 10.642], [2.672, 9.036, 9.88], [2.754, 7.849, 13.119], [5.664, 2.043, 7.56], [4.088, 3.887, 6.62], [4.992, 8.235, 8.619], [1.739, 10.092, 10.7], [6.736, 4.058, 6.2], [0.014, 2.938, 10.522], [9.41, 3.754, 6.016], [3.979, -0.12, 22.282], [9.014, -0.085, 20.157], [2.566, 5.137, 22.766], [2.628, 1.429, 20.586], [5.463, 8.261, 19.871], [9.187, 1.638, 24.246], [9.189, 8.634, 24.247], [7.878, 1.614, 20.685], [1.451, -0.113, 22.481], [6.702, 3.388, 22.482], [1.129, 8.638, 24.293], [4.142, 6.2, 16.205], [10.483, -0.114, 23.873], [1.167, 5.179, 17.392], [2.845, 1.884, 15.611], [2.567, 8.636, 22.767], [8.095, 5.123, 20.616], [9.188, 5.138, 24.248], [3.585, 8.355, 15.892], [2.522, 3.418, 20.038], [10.637, 9.635, 19.438], [9.542, 1.872, 15.731], [9.378, 6.674, 18.297], [0.281, 3.791, 14.507], [3.895, 6.855, 20.134], [8.968, 3.296, 20.126], [9.23, 6.881, 22.289], [3.937, 8.634, 24.24], [9.231, -0.118, 22.29], [1.129, 1.638, 24.294], [5.565, 4.586, 18.461], [6.931, 6.302, 18.111], [1.546, 7.659, 14.744], [6.703, -0.111, 22.481], [3.978, 3.384, 22.283], [1.45, 3.387, 22.478], [5.23, 6.887, 23.868], [10.308, 1.699, 20.0], [7.819, 8.638, 22.774], [2.565, 1.638, 22.766], [1.381, 9.71, 14.951], [6.377, 1.637, 24.295], [2.932, 8.627, 20.587], [1.751, 2.656, 18.372], [3.072, -0.219, 18.279], [5.23, -0.114, 23.867], [10.483, 3.386, 23.872], [2.797, -0.095, 16.253], [10.792, 4.536, 19.971], [1.452, 6.886, 22.48], [6.704, 6.888, 22.483], [1.306, 0.649, 19.054], [5.23, 3.386, 23.867], [6.377, 5.136, 24.295], [4.838, 4.363, 16.56], [5.652, 8.933, 15.31], [6.244, 4.146, 14.308], [7.817, 1.638, 22.773], [3.936, 1.635, 24.237], [3.938, 5.138, 24.238], [1.13, 5.136, 24.293], [10.483, 6.886, 23.872], [4.813, 0.197, 15.822], [7.241, 6.857, 20.0], [3.98, 6.882, 22.282], [7.141, 3.253, 18.856], [6.754, 2.183, 16.499], [9.228, 3.385, 22.29], [7.818, 5.138, 22.775], [6.377, 8.639, 24.294], [8.157, 7.051, 16.574], [5.562, 5.683, 20.229], [8.924, -0.09, 13.474], [4.244, 3.402, 19.223], [8.374, 0.543, 18.188], [7.592, 9.019, 15.981], [7.983, 8.702, 20.573], [2.699, 5.309, 20.661], [8.49, 5.417, 15.608], [4.434, -0.363, 20.064], [1.018, 2.951, 16.378], [1.415, 4.951, 12.919], [4.698, 6.161, 13.395], [10.37, 5.221, 18.427], [8.818, 2.44, 12.495], [4.97, 2.234, 14.848], [9.485, 3.823, 17.933], [0.916, 0.601, 17.042], [7.043, 1.64, 18.069], [0.428, 6.574, 13.588], [10.044, 7.987, 15.853], [3.976, 6.275, 18.174], [2.485, 5.893, 15.132], [5.973, 7.025, 15.82], [9.662, 10.104, 15.592], [1.356, 5.335, 10.753], [8.443, 3.47, 14.879]]}, "run_times": ["melt and quench of 2 cells with the learned potential PET-MAD, 64 runs (169 atoms): 2,076 to 7,426 s each on 4 vCPUs (AMD EPYC, Intel Xeon).", "r²SCAN relaxation, 126 runs (169 atoms): 527 to 4,284 s each on 16 vCPUs (AMD EPYC, Intel Xeon).", "HSE06 single point, 4 runs (169 atoms): 1,064 to 1,341 s each on 16 vCPUs (AMD EPYC, Intel Xeon).", "r²SCAN relaxation, with no result as it passed its time limit: 21,604 s on 16 vCPUs (Intel Xeon)."]}